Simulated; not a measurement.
{"formula": "BaGa2As2", "space_group": "P2_1/c", "property": "electronic permittivity and Born charges", "method": {"name": "HSE06 perturbation theory, with the ions held, on the structure from r²SCAN+rVV10", "program": "dft", "known_error": "In our tests of HSE06 on 19 crystals without moments, the electronic permittivity was typically 2% from the measured one, and at worst 35% too low."}, "notes": ["Those differ slightly, which adds to the error of any difference between the runs, and can by itself fail a check.", "The indices and the reflectance, at normal incidence, hold well below the gap and above the vibrations, and the polarisability is by Clausius and Mossotti's relation. A single permittivity is a mean over directions, and the single index and the reflectance follow from the mean electronic permittivity. The principal indices are listed lowest first, and the birefringence is their spread.", "Tensors have x along a and y in the plane of a and b, and a Born tensor is that of the atom at its site's listed position, with a row for each direction of the field. An element's sites are numbered in the structure's order.", "The structure's stability wasn't tested in HSE06.", "The remaining notes are on the crystal's structure and ground state.", "The gap in r²SCAN+rVV10 is typically 20 to 30% too narrow, by our tests."], "caution": "Some of these results are doubtful; see the notes after them.", "structure": {"cell": {"a": 7.475, "b": 9.888, "c": 7.627, "beta": 115.39}, "sites": [["Ba", "4e", 0.0867, 0.1009, 0.2808], ["Ga", "4e", 0.4378, 0.0137, 0.7593], ["Ga", "4e", 0.4446, 0.7101, 0.8691], ["As", "4e", 0.2351, 0.6805, 0.0488], ["As", "4e", 0.2881, 0.1106, 0.9695]], "relaxed_in": "r²SCAN+rVV10", "starting_structure": "a measured one from the Crystallography Open Database"}, "values": {"electronic_permittivity": 11.1, "refractive_index": 3.34, "principal_refractive_indices": [3.067, 3.43, 3.497], "birefringence": 0.43, "reflectance_below_the_gap": 0.29, "electronic_polarisability_Å3_per_formula_unit": 23.5, "electronic_permittivity_tensor": [[9.72, 0, -0.8], [0, 12.2, 0], [-0.8, 0, 11.5]], "born_charges_e": [{"site": "Ba", "mean": 3.12, "tensor": [[3.67, -0.13, 0.45], [-0.22, 2.82, -0.1], [0.47, -0.12, 2.87]]}, {"site": "Ga1", "mean": 1.59, "tensor": [[0.61, 0.09, -0.44], [0.27, 2.18, 0.32], [-0.22, 0.24, 1.98]]}, {"site": "Ga2", "mean": 1.51, "tensor": [[1.01, 0.21, -0.51], [0.52, 1.81, -0.2], [-0.76, 0, 1.72]]}, {"site": "As1", "mean": -3.16, "tensor": [[-2.63, 0.04, 0.21], [0.24, -3.41, 0.22], [0.51, 0.24, -3.45]]}, {"site": "As2", "mean": -3.05, "tensor": [[-2.65, 0.12, 0.29], [-0.19, -3.4, 0], [-0.01, -0.18, -3.11]]}]}, "ground_state": {"method": "r²SCAN+rVV10", "program": "dft", "energy_above_hull_meV_per_atom": 0, "magnetic_order": "none"}, "notes_on_the_results": {"notes": ["The field's first k-mesh was too coarse, so HSE06's response is from a finer one.", "Where the gap without exact exchange is narrow or closed, as it is here, HSE06's electronic permittivity can be far off.", "The remaining notes are on the crystal's structure and ground state.", "Learned potentials relaxed some other structures of this formula and put them higher, and DFT didn't calculate them, so one may still be lower."]}, "run_times": {"this_property": ["HSE06 single point (20 atoms, 12 k-points): 18 s on 16 vCPUs (AMD EPYC).", "HSE06 DFPT permittivity and Born charges with their ground state (20 atoms, 12 k-points): 13 min on 32 vCPUs (AMD EPYC).", "r²SCAN DFPT permittivity and Born charges with their ground state (20 atoms, 12 k-points): 12 min on 4 vCPUs (Intel Xeon 6975P-C).", "r²SCAN DFPT permittivity and Born charges with their ground state (20 atoms, 45 k-points, 144-point k-mesh for the density and further k-points of its own for the field's response): 4.7 min on 16 vCPUs (AMD EPYC).", "HSE06 DFPT permittivity and Born charges with their ground state (20 atoms, 45 k-points, further k-points of its own for the field's response): 15 min on 32 vCPUs (AMD EPYC).", "Together these used 17 vCPU-hours."]}}